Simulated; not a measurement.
{"formula": "LiSn2As2", "space_group": "R-3m", "property": "formation and cohesive energy", "units": {"formation energy": "eV per atom", "cohesive energy": "eV per atom"}, "notes": ["These energies are for 0 K, without zero-point motion, and without spin–orbit coupling unless their method names it.", "The starting structure is a calculated one, made by putting other elements into a structure from the Materials Project or the Crystallography Open Database and relaxing it with the learned potential PET-OMat, with 5 atoms in the primitive cell.", "The real crystal has Sn in place of some of this Li. This is the ideal LiSn₂As₂.", "A method without structure_from relaxed the crystal itself. Its time sums all of its runs on this crystal, with any search of magnetic orders. A method with structure_from starts from that ground state, whose runs its time leaves out, and so does one with relaxed_again_from, which then relaxes the crystal by its own method. Runs on elements and free atoms, which many crystals share, are mostly left out too. Machines differ, so like runs' times can differ severalfold. K-points are counted before symmetry."], "notes_on_several_methods": [{"methods": ["r²SCAN", "r²SCAN+D3", "r²SCAN+D4", "r²SCAN, corrected for spin–orbit coupling"], "note": "r²SCAN puts grey tin, the reference for Sn, too far below white tin, so a metal's formation energy can be about 0.1 eV too high for each Sn atom."}], "calculated": {"the local density approximation": [{"method": "LDA", "program": "our DFT code", "notes": ["Its PAW files were made for PBE, and in tests two programs' LDA formation energies typically differed by 0.01 eV per atom, and by 0.02 in oxides."], "values": {"formation energy": -0.264}, "vCPU_hours": 0.071, "longest_run": "Our DFT code, LDA relaxation (5 atoms, 800 k-points, 6 steps): 22 s on 4 vCPUs (Intel Xeon)"}], "GGAs": [{"method": "AM05", "program": "VASP 6.6.1", "values": {"formation energy": -0.249}}, {"method": "BLYP", "program": "our DFT code", "values": {"formation energy": -0.215}, "vCPU_hours": 0.062, "longest_run": "Our DFT code, BLYP relaxation (5 atoms, 722 k-points, 5 steps): 13 s on 4 vCPUs (AMD EPYC)"}, {"method": "PBE", "program": "our DFT code", "values": {"formation energy": -0.253}, "vCPU_hours": 0.077, "longest_run": "Our DFT code, PBE relaxation (5 atoms, 392 k-points, 8 steps): 22 s on 4 vCPUs (Intel Xeon)"}, {"method": "PBEsol", "program": "our DFT code", "values": {"formation energy": -0.254}, "vCPU_hours": 0.077, "longest_run": "Our DFT code, PBEsol relaxation (5 atoms, 392 k-points, 7 steps): 21 s on 4 vCPUs (Intel Xeon)"}, {"method": "revPBE", "program": "our DFT code", "values": {"formation energy": -0.22}, "vCPU_hours": 0.074, "longest_run": "Our DFT code, revPBE relaxation (5 atoms, 800 k-points, 7 steps): 25 s on 4 vCPUs (Intel Xeon)"}, {"method": "RPBE", "program": "our DFT code", "values": {"formation energy": -0.209}, "vCPU_hours": 0.077, "longest_run": "Our DFT code, RPBE relaxation (5 atoms, 784 k-points, 6 steps): 24 s on 4 vCPUs (Intel Xeon)"}], "GGAs with dispersion forces": [{"method": "BEEF-vdW", "program": "VASP 6.6.1", "values": {"formation energy": -0.245}}, {"method": "optB86b-vdW", "program": "VASP 6.6.1", "values": {"formation energy": -0.275}}, {"method": "optB88-vdW", "program": "VASP 6.6.1", "values": {"formation energy": -0.288}}, {"method": "PBE+D3", "program": "our DFT code", "values": {"formation energy": -0.266}, "vCPU_hours": 0.073, "longest_run": "Our DFT code, PBE+D3 relaxation (5 atoms, 392 k-points, 7 steps): 20 s on 4 vCPUs (Intel Xeon)"}, {"method": "rev-vdW-DF2", "program": "VASP 6.6.1", "values": {"formation energy": -0.28}}, {"method": "revPBE+D3", "program": "our DFT code", "values": {"formation energy": -0.267}, "vCPU_hours": 0.087, "longest_run": "Our DFT code, revPBE+D3 relaxation (5 atoms, 392 k-points, 7 steps): 19 s on 4 vCPUs (Intel Xeon)"}, {"method": "rVV10", "program": "VASP 6.6.1", "values": {"formation energy": -0.259}}, {"method": "vdW-DF-cx", "program": "VASP 6.6.1", "values": {"formation energy": -0.263}}, {"method": "vdW-DF2", "program": "VASP 6.6.1", "values": {"formation energy": -0.256}}, {"method": "vdW-DF3-opt2", "program": "VASP 6.6.1", "values": {"formation energy": -0.276}}], "meta-GGAs": [{"method": "LAK", "program": "VASP 6.6.1", "values": {"formation energy": -0.195}}, {"method": "MS2", "program": "VASP 6.6.1", "values": {"formation energy": -0.263}}, {"method": "r²SCAN", "program": "our DFT code", "values": {"formation energy": -0.29, "cohesive energy": 3.06}, "vCPU_hours": 0.11, "longest_run": "Our DFT code, r²SCAN relaxation (5 atoms, 392 k-points, 9 steps): 13 s on 4 vCPUs (AMD EPYC)", "notes_on_the_results": {"notes": ["Its formation energy is from bcc Li (space group Im-3m), grey Sn (space group Fd-3m) and black As (space group Cmce, not its usual form)."]}}, {"method": "r²SCAN", "program": "VASP 6.6.1", "values": {"formation energy": -0.295, "cohesive energy": 3.04}, "notes_on_the_results": {"notes": ["Its formation energy is from bcc Li (space group Im-3m), grey Sn (space group Fd-3m) and black As (space group Cmce, not its usual form)."]}}, {"method": "r²SCAN+D3", "program": "our DFT code", "values": {"formation energy": -0.311}, "vCPU_hours": 0.11, "longest_run": "Our DFT code, r²SCAN+D3 single point with band energies (5 atoms, 400 k-points, bands at 276 k-points): 15 s on 4 vCPUs (AMD EPYC)"}, {"method": "r²SCAN+D4", "program": "our DFT code", "values": {"formation energy": -0.299}, "vCPU_hours": 0.17, "longest_run": "Our DFT code, r²SCAN+D4 single point with band energies (5 atoms, 400 k-points, bands at 276 k-points): 69 s on 4 vCPUs (Intel Xeon)"}, {"method": "r²SCAN+rVV10", "program": "our DFT code", "values": {"formation energy": -0.306, "cohesive energy": 3.24}, "vCPU_hours": 0.11, "longest_run": "Our DFT code, r²SCAN+rVV10 relaxation (5 atoms, 392 k-points, 8 steps): 16 s on 4 vCPUs (Intel Xeon)"}, {"method": "SCAN", "program": "VASP 6.6.1", "values": {"formation energy": -0.268}}, {"method": "r²SCAN+rVV10, corrected for spin–orbit coupling", "program": "our DFT code", "structure_from": "r²SCAN+rVV10", "spin_orbit_shift_from": {"formation energy": "r²SCAN+rVV10+SOC in our DFT code"}, "values": {"formation energy": -0.303}, "vCPU_hours": 0.036, "longest_run": "Our DFT code, r²SCAN+rVV10+SOC single point with density of states (5 atoms, 200 k-points, 1,600-point k-mesh for the density of states): 8 s on 16 vCPUs (AMD EPYC)"}, {"method": "r²SCAN, corrected for spin–orbit coupling", "program": "our DFT code", "structure_from": "r²SCAN", "spin_orbit_shift_from": {"formation energy": "r²SCAN+SOC in our DFT code"}, "values": {"formation energy": -0.288}, "vCPU_hours": 0.031, "longest_run": "Our DFT code, r²SCAN+SOC single point with density of states (5 atoms, 196 k-points, 1,568-point k-mesh for the density of states): 7 s on 16 vCPUs (AMD EPYC)", "notes_on_the_results": {"notes": ["Its formation energy is from bcc Li (space group Im-3m), grey Sn (space group Fd-3m) and black As (space group Cmce, not its usual form)."]}}], "hybrid functionals": [{"method": "B3LYP", "program": "our DFT code", "values": {"formation energy": -0.216}, "vCPU_hours": 2.3, "longest_run": "Our DFT code, B3LYP relaxation (5 atoms, 100 k-points, 7 steps): 8.2 min on 16 vCPUs (AMD EPYC)"}, {"method": "HSE06+D3", "program": "our DFT code", "values": {"formation energy": -0.312}, "vCPU_hours": 1.4, "longest_run": "Our DFT code, HSE06+D3 relaxation (5 atoms, 100 k-points, 11 steps): 3.0 min on 16 vCPUs (AMD EPYC)"}, {"method": "HSEsol", "program": "our DFT code", "values": {"formation energy": -0.275}, "vCPU_hours": 0.64, "longest_run": "Our DFT code, HSEsol relaxation (5 atoms, 100 k-points, 8 steps): 2.0 min on 16 vCPUs (AMD EPYC)"}, {"method": "PBE0", "program": "our DFT code", "values": {"formation energy": -0.247}, "vCPU_hours": 0.86, "longest_run": "Our DFT code, PBE0 relaxation (5 atoms, 100 k-points, 8 steps): 2.8 min on 16 vCPUs (Intel Xeon)"}, {"method": "r²SCAN0", "program": "our DFT code", "values": {"formation energy": -0.268}, "vCPU_hours": 1.9, "longest_run": "Our DFT code, r²SCAN0 relaxation (5 atoms, 100 k-points, 9 steps): 6.9 min on 16 vCPUs (Intel Xeon)"}, {"method": "r²SCANh", "program": "our DFT code", "values": {"formation energy": -0.28}, "vCPU_hours": 2.2, "longest_run": "Our DFT code, r²SCANh relaxation (5 atoms, 100 k-points, 7 steps): 7.9 min on 16 vCPUs (Intel Xeon)"}]}, "without_a_value": [{"methods": ["revTPSS in VASP"], "why": "Our set-up doesn't run it."}, {"methods": ["OFR2 in VASP"], "why": "Our set-up doesn't run it."}]}